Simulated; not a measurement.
{"property": "capture of carriers at a defect's level", "host": "germanium", "formula": "Ge", "space_group": "Fd-3m", "defect": "N on a site of Ge next to a vacancy of Ge", "symbol": "N_Ge–v_Ge", "level": "(-2/-3)", "series": ["Capture at the levels of N_Ge–v_Ge in germanium", "Capture at the (-2/-3) level of N_Ge in germanium, alone and with a neighbouring defect", "Capture at the (-2/-3) level of v_Ge in germanium, alone and with a neighbouring defect"], "method": "Every value is calculated by DFT, and not measured, in our plane-wave PAW DFT code. Each is under its method's name: the screened hybrid HSE06; DD-r²SCAN, which is r²SCAN with a share of 1/ε∞ = 0.065 of unscreened exact exchange; the middle-range hybrid HISS; or plain r²SCAN, whose gap is too narrow. The cell has 216 sites, on the measured lattice (at 298 K, doi:10.1107/S0021889875010965), with a shifted 2×2×2 k-mesh and smooth cutoffs centred on 480 eV (HSE06 and HISS) and 510 eV (DD-r²SCAN and r²SCAN). The defect's runs and the band edges take large frozen cores for Ge. Each charge's start came from a search of many sites, shapes and spins in r²SCAN and HSE06, on an earlier build. HSE06 relaxed those starts. To find two states that a downhill path joins, one charge's structure is then given the other charge and relaxed. Each method relaxed both states at those spins, and followed each along the line through the minima, with closed shells kept unpolarised. Lower electronic states were searched for at both minima's structures, and not at the other points. The points take a looser SCF tolerance than the default, which moved a test's energy by under 0.2 meV. Where the carrier leaves its orbital on the defect, the difference of the two curves is extended as a straight line. Levels have Kumagai and Oba's correction (Phys. Rev. B 89, 195205), and count from that method's own band edges. Cross-sections follow Alkauskas, Yan and Van de Walle (Phys. Rev. B 90, 075202), on each method's anharmonic curves. All take HSE06's electron–phonon coupling with the bands within 26 meV of the edge, uncorrected for the cell's charge, and a point charge's Sommerfeld factor at HSE06's harmonic mean mass. That analysis is by our own code. There is no spin–orbit coupling, dispersion term, vibrational entropy or narrowing of the gap by vibrations.", "lab_check": {"result": "This kind missed most of the marks that were set before it was compared with measurements. Only its levels passed. The figures are HSE06's, mostly for Si, Ge and GaN, and no gate oxide or silicon nitride was checked.", "levels": "Passed in HSE06 and DD-r²SCAN, and missed in the other two. 55 of 57 were found, and missed by 0.13 eV on average (10% of the gap), and by up to 0.67. DD-r²SCAN's missed by 0.13, HISS's by 0.18 and r²SCAN's by 0.28. Differences within a host missed by 0.14 eV, which is 90% of their mean size, though those over 0.2 eV had the right sign in 93% of pairs. The only three in oxides (Ga₂O₃ and ZnO) were all about 0.4 eV too shallow (34 to 71% of their depth). HSE06's gaps of GaN and AlN are 8% too narrow, and the other hybrids' 5 to 16% too wide. Oxides' gaps may be further off.", "relaxation_energies": "Missed. 20 were too large by 0.17 eV on average (53% of the measured mean), as an offset and not a factor, and the other hybrids' were larger still. In GaN about 0.07 eV of that comes from how the measured ones are defined. Changes within a host were good to 28%, and those over 0.1 eV had the right sign in 96% of pairs. Ten phonon energies were 37% too low, largely as they leave out the ions beyond the cell.", "light": "Missed. All 16 energies were too low, by 0.45 eV on average (17%; DD-r²SCAN's missed by 12% and HISS's by 11%) and by up to 1.3 in ZnO, though changes over 0.2 eV within a host all had the right sign. Ten widths in GaN were within 11% on average, but their order was unreliable.", "cross_sections": "Missed badly. 30 of 44 got a value. The 16 that release under three times their relaxation energy were off by a median factor of 10, and by up to 10⁵. The other 14 were off by a median factor of about 6,000, and by up to 10¹⁰ or more, nearly all too low, as were all 7 at attractive centres.", "barriers": "Missed. The cross-sections' own had a value for only 11, which missed by 0.02 eV on average, or as much as their size. Of the 16 classical barriers on the curves, 8 were under 0.1 eV, and the rest were 0.12 to 2.3 eV. So a high barrier or a small cross-section here doesn't show that the real capture is slow."}, "known_error": "A random sample, of 69 levels of 25 defects, was repeated in HSE06 in a cell about twice as large, at one k-point. In gaps over 2 eV the levels moved by 0.3% of the gap on average, the relaxation energies by 1.5% of their mean and the barriers by 5% of theirs. In narrower gaps those were 1.3%, 7% and 27%, the last mostly in a few cases. Cross-sections typically moved under twofold, but at worst by over 10⁵ (in Ge). By the later, fuller set of those repeats, about one in nine distances between the minima, and one in seven Huang–Rhys factors, moved by 10% or more. Searching 26 crossings in all coordinates changed their barriers by about 20% of their mean, and lowered 5 by over 0.1 eV. In a small cell, VASP's HSE06 repeated 172 sums of the two relaxation energies to 0.3% of their mean in the wider gaps, and to 0.5% in the narrower. In one more it ended in another electronic state, and was 55% higher. A barrier that rests on an extended curve is rough. Searching 61 defects again, with three times the random moves, found a lower state at 7 of their 183 stable charges (4%).", "definitions": "Q is the mass-weighted distance along the straight line from the higher charge's minimum (x = 0) to the lower's (x = 1). A charge's relaxation energy is its energy at the other's structure above its own minimum. Its phonon energy is from the cell's curvature along Q about that minimum, and its Huang–Rhys factor counts the phonons in its relaxation. A barrier on the curves is the least classical energy at which the two states meet, with the carrier at its band's edge. Tunnelling or a crossing off the line can make a real activation energy far lower, and a repulsive centre's field adds to it. Marcus's is (released − λ)²/4λ, for the mean relaxation energy λ, where the two are within twofold. A capture is inverted if it releases more than the final charge's relaxation energy. Light's energies are vertical ones, between the level and that band's edge. They're given where they lie in the gap and both charges keep the carrier on the defect, and don't show that it glows. A width is at half height, for a Gaussian. It takes one vibration along the line for all those in the cell, and so is narrower than they would give wherever soft and stiff ones both take part. A cross-section is for direct capture by many phonons alone, into one final structure, and is the coefficient over √(3kT/m), with the density-of-states mass. It leaves out capture through excited or hydrogen-like states, other vibrations, Auger capture and light, so a real one can be far larger. The carrier is taken to be in its band, though many oxides trap holes by themselves. A host's atom between the sites, with an empty site beside it, has sometimes just swung aside by about 1 Å, with its bonds whole. A small v is a vacancy.", "notes_with_values_in_HSE06_unless_they_name_another_method": ["Some of these results are doubtful; see the notes after them."], "band_gap_eV": {"HSE06": 0.79, "DD-r²SCAN": 0.7, "HISS": 1.06, "r²SCAN": 0.45}, "level_above_valence_band_eV": {"HSE06": 0.63, "DD-r²SCAN": 0.61, "HISS": 0.84}, "distance_between_the_minima_u½Å": {"HSE06": 2.73, "DD-r²SCAN": 2.52, "HISS": 2.84}, "longest_move_of_an_atom_Å": {"HSE06": 0.13, "DD-r²SCAN": 0.12, "HISS": 0.14}, "states": [{"charge": -2, "net_spin_μB": 1, "structure_in_HSE06": "One N lies 0.52 Å from a 4-fold site of Ge, with 3 Ge at 1.94 Å. A 4-fold site of Ge is empty, 2.97 Å from the N.", "relaxation_energy_eV": {"HSE06": 0.08, "DD-r²SCAN": 0.07, "HISS": 0.12}, "phonon_energy_meV": {"HSE06": 11, "DD-r²SCAN": 11, "HISS": 12}, "Huang_Rhys_factor": {"HSE06": 7.1, "DD-r²SCAN": 6.6, "HISS": 10.0}}, {"charge": -3, "net_spin_μB": 0, "structure_in_HSE06": "One N lies 0.52 Å from a 4-fold site of Ge, with 3 Ge at 1.94 Å. A 4-fold site of Ge is empty, 2.97 Å from the N.", "relaxation_energy_eV": {"HSE06": 0.11, "DD-r²SCAN": 0.1, "HISS": 0.14}, "phonon_energy_meV": {"HSE06": 11, "DD-r²SCAN": 12, "HISS": 12}, "Huang_Rhys_factor": {"HSE06": 10.0, "DD-r²SCAN": 8.7, "HISS": 12.0}}], "electron_capture": {"reaction": "N_Ge–v_Ge(-2) + e⁻ → N_Ge–v_Ge(-3)", "centre": "repulsive", "energy_released_eV": {"HSE06": 0.16, "DD-r²SCAN": 0.1, "HISS": 0.22}, "barrier_on_the_curves_eV": {"HSE06": 0.0, "DD-r²SCAN": 0.0, "HISS": 0.01}, "Marcus's_barrier_eV": {"HSE06": 0.01, "DD-r²SCAN": 0.0, "HISS": 0.02}, "emitted_light_eV": {"HISS": 0.08}, "absorbed_light_that_frees_the_carrier_eV": {"HSE06": 0.24, "DD-r²SCAN": 0.17, "HISS": 0.34}, "doubts_on_the_cross_section": "The coupling is that of one of several orbitals of nearly the same energy, so the carrier's own may differ.", "direct_multiphonon_cross_section_at_300_K_cm²": {"HSE06": 1.3e-16, "DD-r²SCAN": 9e-17, "HISS": 1.2e-16}, "its_range_among_the_hybrids_in_decades": 0.2, "in_HSE06": {"coupling_eV_per_u½Å": 0.007, "coupling_taken_at": "N_Ge–v_Ge(-3)", "Sommerfeld_factor_at_300_K": 0.033, "coefficient_at_300_K_cm³_per_s": 3.3e-09, "cross_section_cm²": {"150 K": 6.1e-17, "450 K": 1.6e-16}, "its_activation_energy_near_300_K_eV": 0.02}}, "hole_capture": {"reaction": "N_Ge–v_Ge(-3) + h⁺ → N_Ge–v_Ge(-2)", "centre": "attractive", "energy_released_eV": {"HSE06": 0.63, "DD-r²SCAN": 0.61, "HISS": 0.84}, "barrier_rests_on_an_extended_curve_in": "HISS", "barrier_on_the_curves_eV": {"HSE06": "not found, as the level stops moving", "DD-r²SCAN": "not found, as the level stops moving", "HISS": "1.0 to over 2.5, by where the extension begins"}, "Marcus's_barrier_eV": {"HSE06": 0.76, "DD-r²SCAN": 0.79, "HISS": 0.97}, "emitted_light_eV": {"HSE06": 0.56, "DD-r²SCAN": 0.54, "HISS": 0.72}, "its_width_at_0_K_eV": {"HSE06": 0.04, "DD-r²SCAN": 0.05}, "absorbed_light_that_frees_the_carrier_eV": {"HSE06": 0.75, "HISS": 0.98}, "no_cross_section": "The curves give none."}, "agreement_between_methods": {"the_level_lies": {"in the gap's upper half": "HSE06, DD-r²SCAN and HISS"}, "the_electron's_capture_is": {"inverted": "HSE06 and HISS", "not inverted": "DD-r²SCAN"}, "the_hole's_capture_is": {"inverted": "HSE06, DD-r²SCAN and HISS"}, "range_of_λ_among_the_hybrids_as_percent_of_its_mean": 43}, "atoms_in_HSE06": {"orbital_that_takes_the_carrier": "By Löwdin's projections at x = 0.5 and one k-point, which can make like atoms differ, it has 22% on Ge6 (mostly p), 6% on Ge5 (mostly p), 5% on Ge7 (mostly p) and 5% on Ge4 (mostly p), and 24% on the half of the atoms that is furthest from the defect.", "bonds_and_near_distances_that_change_most_Å_from_-2_to_-3": ["Ge5–Ge4 3.257 → 3.136", "Ge6–Ge4 3.256 → 3.136", "Ge5–N1 4.170 → 4.096", "Ge12–Ge7 2.495 → 2.461", "Ge11–Ge8 2.495 → 2.462", "Ge5–Ge7 2.539 → 2.506", "Ge6–Ge8 2.539 → 2.507", "Ge12–Ge14 2.471 → 2.451", "Ge11–Ge13 2.471 → 2.451"], "shortest_distances_between_a_vacancy's_neighbours_Å": ["Ge–Ge 3.08 → 3.14 (4.00 in the perfect crystal)", "Ge–Ge 3.26 → 3.14 (4.00 in the perfect crystal)", "Ge–Ge 3.26 → 3.14 (4.00 in the perfect crystal)", "Ge–N 4.12 → 4.09 (4.00 in the perfect crystal)", "Ge–N 4.17 → 4.10 (4.00 in the perfect crystal)", "Ge–N 4.17 → 4.10 (4.00 in the perfect crystal)"], "columns": "atom | place at x = 0, in Å from the defect's middle | move to x = 1, in Å | moments at x = 0 and 1, in μB", "nearest_atoms": ["N1 | 0.86 -0.86 -0.86 | 0.00 0.00 0.00 | 0.00 0.00", "Ge1 | 1.81 -1.82 0.53 | 0.00 0.02 0.01 | 0.00 0.00", "Ge2 | 1.81 0.54 -1.81 | -0.01 0.01 0.01 | 0.00 0.00", "Ge3 | -0.53 -1.82 -1.81 | -0.01 0.02 0.00 | 0.00 0.00", "Ge4 | -2.02 -0.25 2.03 | 0.02 0.03 -0.03 | 0.03 0.00", "Ge5 | -1.98 2.13 -0.20 | -0.03 -0.12 -0.01 | 0.16 0.00", "Ge6 | 0.20 2.13 1.98 | 0.01 -0.12 0.02 | 0.16 0.00", "Ge7 | -3.54 0.92 -1.80 | -0.06 0.04 -0.05 | 0.06 0.00", "Ge8 | 1.80 0.92 3.54 | 0.05 0.04 0.05 | 0.06 0.00", "Ge9 | -3.59 -1.87 0.96 | 0.00 0.03 -0.01 | 0.01 0.00", "Ge10 | 1.87 3.63 0.90 | -0.02 -0.03 0.05 | 0.02 0.00", "Ge11 | 3.31 2.24 5.02 | 0.04 0.00 0.04 | 0.03 0.00", "Ge12 | -5.02 2.24 -3.31 | -0.04 0.00 -0.04 | 0.03 0.00", "Ge13 | 4.76 0.86 6.47 | 0.03 0.00 0.03 | 0.02 0.00", "Ge14 | -6.47 0.86 -4.76 | -0.03 0.00 -0.03 | 0.02 0.00"]}, "curves_in_HSE06": {"columns": "x | Q in u½Å | the cell's energy in eV above its own minimum, of N_Ge–v_Ge(-2) | of N_Ge–v_Ge(-3). Brackets mark a point that the curve leaves out, as one charge's electrons are changing their state there or before it, and a dash one that wasn't obtained.", "points": ["-5.48 | -14.95 | 2.737 | –", "-3.61 | -9.86 | 1.284 | (1.762)", "-2.37 | -6.47 | 0.601 | (1.075)", "-1.22 | -3.34 | 0.158 | 0.549", "0.00 | 0.00 | 0.000 | 0.115", "0.25 | 0.68 | 0.006 | 0.065", "0.50 | 1.37 | 0.023 | 0.029", "0.75 | 2.05 | 0.049 | 0.007", "1.00 | 2.73 | 0.075 | 0.000", "2.10 | 5.73 | 0.268 | 0.144", "3.23 | 8.83 | 0.743 | 0.606", "4.38 | 11.95 | (1.568) | 1.403", "5.58 | 15.22 | (2.803) | 2.598"]}, "host_crystal": {"primitive_cell_Å": ["0.0000 2.8289 -2.8289", "-2.8285 -2.8288 0.0000", "0.0000 2.8289 2.8289"], "supercell_matrix": [[3, 6, 3], [3, 0, 3], [3, 0, -3]], "nearest_image_Å": 17, "means_over_directions_in_HSE06": {"optical_permittivity": 15.36, "static_permittivity": 15.4}, "masses_of_one_band_and_valley_in_HSE06": {"electron": {"density_of_states": 0.21, "harmonic_mean": 0.12}, "hole": {"density_of_states": 0.39, "harmonic_mean": 0.077}}}, "notes_on_the_results": {"notes_with_values_in_HSE06_unless_they_name_another_method": ["In HSE06 and DD-r²SCAN the level stops moving along the line before it reaches the valence band. An excited state, which an extended curve may follow, or other motions could still take it there, so this doesn't show that holes are captured slowly.", "In HSE06 and DD-r²SCAN part of the carrier's orbital lies far from the defect's middle, so its values may depend on the cell's size.", "In HISS the range of the hole's barrier includes an extension from a point at which two orbitals seem to mix, which tends to be too high.", "In HISS the carrier changes its orbital on the defect between the minima. The curves keep to one orbital, so barriers beyond that change are less sure.", "In r²SCAN a carrier spread over the cell on relaxing, so there are no values."]}, "run_times": ["HSE06 relaxation and search for lower electronic states in our DFT code, 3 runs (215 atoms): 45 to 56 s each on one H200.", "HSE06 in our DFT code: both charges' relaxations, the points of both curves, and the searches for lower electronic states (215 atoms): 642 s on one H200.", "HSE06 relaxation of the perfect supercell, and band edges in the primitive cell, in our DFT code (216 atoms): 23 s on one H200.", "HSE06 electron–phonon couplings with the band edges in our DFT code (215 atoms): 482 s on one H200.", "DD-r²SCAN in our DFT code: both charges' relaxations, the points of both curves, and the searches for lower electronic states (215 atoms): 810 s on one H200.", "DD-r²SCAN relaxation of the perfect supercell, and band edges in the primitive cell, in our DFT code (216 atoms): 24 s on one H200.", "HISS in our DFT code: both charges' relaxations, the points of both curves, and the searches for lower electronic states (215 atoms): 601 s on one H200.", "HISS relaxation of the perfect supercell, and band edges in the primitive cell, in our DFT code (216 atoms): 38 s on one H200.", "r²SCAN in our DFT code: both charges' relaxations, the points of both curves, and the searches for lower electronic states (215 atoms): 3,815 s on 32 vCPUs (AMD EPYC).", "r²SCAN relaxation of the perfect supercell, and band edges in the primitive cell, in our DFT code (216 atoms): 76 s on 32 vCPUs (AMD EPYC)."]}